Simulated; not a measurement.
{"formula": "HgAs2O6", "space_group": "P-31m", "property": "Seebeck coefficient against doping and temperature", "of": {"carriers": "holes"}, "method": {"name": "Boltzmann equation at a constant relaxation time, on HSE06's bands with spin–orbit coupling, as our own script fitted them to its levels and r²SCAN's", "program": "The DFT code and BoltzTraP2 26.3.1", "known_error": "In our only tests with gaps over 1 eV in r²SCAN, on three oxides and TiCoSb, whose gaps reach 2.2 eV, it fell short of all 14 measured coefficients, typically by a third."}, "notes": ["BoltzTraP2 interpolated the bands from 275 k-points that symmetry leaves distinct, and misses further points near the edges by about 1 meV.", "Each mass is that of one parabolic band with as many holes and the same conductivity or Seebeck coefficient.", "The values without an axis are for grains of all orientations side by side.", "While one sign of carrier conducts, the coefficient depends on how the relaxation time changes with energy, and not on its length. The second set of values has scattering in proportion to the density of states, which in doped crystals missed measurements by more, nearly always falling short, and sometimes had the wrong sign.", "Doping only moves the Fermi level in the static crystal's bands, which is crude at 10²¹ per cm³. Phonon drag and polarons are left out, and whether the crystal can be so doped or so heated isn't calculated.", "The remaining notes are on the crystal's structure and ground state.", "The gap in r²SCAN is typically 20 to 30% too narrow, by our tests."], "caution": "Some of these results are doubtful; see the notes after them.", "structure": {"cell": {"a": 4.87, "c": 5.039}, "sites": [["Hg", "1a", 0, 0, 0], ["As", "2d", "1/3", "2/3", 0.5], ["O", "6k", 0.379, 0, 0.2968]], "relaxed_in": "r²SCAN", "starting_structure": "a measured one from the Crystallography Open Database"}, "values": {"net_doping_per_cm3": [1e+18, 1e+19, 1e+20, 1e+21], "seebeck_coefficient_microvolt_per_K": {"300 K": [735, 536, 339, 147], "600 K": [795, 596, 398, 200], "900 K": [825, 627, 428, 229]}, "seebeck_coefficient_with_scattering_by_density_of_states_microvolt_per_K": {"300 K": [696, 498, 305, 136], "600 K": [781, 583, 385, 192], "900 K": [816, 617, 419, 221]}, "seebeck_coefficient_by_axis_microvolt_per_K": {"a": {"300 K": [735, 537, 339, 147], "600 K": [795, 597, 398, 200], "900 K": [825, 626, 428, 229]}, "c": {"300 K": [734, 536, 338, 146], "600 K": [795, 596, 398, 200], "900 K": [825, 627, 428, 230]}}, "conductivity_over_relaxation_time_1e18_per_ohm_m_s": {"300 K": [0.028, 0.28, 2.8, 28], "600 K": [0.026, 0.26, 2.6, 26], "900 K": [0.025, 0.25, 2.5, 24]}, "conductivity_over_relaxation_time_by_axis_1e18_per_ohm_m_s": {"a": {"300 K": [0.022, 0.22, 2.2, 22], "600 K": [0.021, 0.21, 2.1, 20], "900 K": [0.019, 0.19, 1.9, 19]}, "c": {"300 K": [0.04, 0.4, 4.0, 39], "600 K": [0.038, 0.38, 3.8, 37], "900 K": [0.035, 0.35, 3.5, 34]}}, "fermi_level_below_the_valence_band_top_eV": {"300 K": [-0.15, -0.09, -0.03, 0.05], "600 K": [-0.36, -0.24, -0.12, 0.01], "900 K": [-0.58, -0.4, -0.22, -0.03]}, "conductivity_mass_in_electron_masses": {"300 K": [1.0, 1.0, 1.0, 1.0], "600 K": [1.1, 1.1, 1.1, 1.1], "900 K": [1.1, 1.1, 1.1, 1.2]}, "seebeck_mass_in_electron_masses": {"300 K": [6.5, 6.5, 6.4, 5.9], "600 K": [5.2, 5.2, 5.1, 4.8], "900 K": [4.3, 4.3, 4.3, 4.1]}, "highest_power_factor_over_relaxation_time_1e10_W_per_m_K2_s": {"300 K": 60, "600 K": 100, "900 K": 130}, "doping_at_that_power_factor_per_cm3": {"300 K": 8e+20, "600 K": 1e+21, "900 K": 1e+21}, "seebeck_coefficient_at_that_power_factor_microvolt_per_K": {"300 K": 165, "600 K": 200, "900 K": 229}, "gap_of_these_bands_eV": 2.54}, "ground_state": {"method": "r²SCAN", "program": "dft", "energy_above_hull_meV_per_atom": 0, "magnetic_order": "none"}, "notes_on_the_results": {"notes": ["The bands are r²SCAN's, corrected by a fit to HSE06's own levels at 43 k-points. Near the edges the fit misses a point that is left out of it by about 3 meV, on average.", "The bands have a gap of 2.54 eV, against a gap of 1.44 eV in r²SCAN with spin–orbit coupling.", "Within 0.3 eV of their top, the valence bands have maxima at a point near k = (0.33, 0.33, 0.13) (2 valleys, shared by 2 bands) and at A (one valley, 0.06 eV lower). Here k is in the reciprocal axes of the conventional cell. Valleys with a barrier of under 15 meV between them count as one.", "The highest power factor is sought among the dopings of 10¹⁷ to 10²¹ per cm³ that give the coefficient the carriers' own sign, and leave the Fermi level within 0.5 eV of the gap. At 600 and 900 K it is still rising at one of those limits."]}, "run_times": {"this_property": ["r²SCAN+SOC single point with band energies, 4 runs (9 atoms, 5×5×5 k-mesh): from 9 s (bands at 65 k-points) to 12 s (bands at 97 k-points) on 16 vCPUs (AMD EPYC), summing to 40 s.", "r²SCAN+SOC single point with band energies, 2 runs (9 atoms, 5×5×5 k-mesh): 16 s (bands at 9 k-points) and 25 s (bands at 13 k-points) on 4 vCPUs (Intel Xeon).", "Gaussian-process model of a hybrid's correction to the bands, 3 runs: 2 s each on 4 vCPUs (Intel Xeon), summing to 6 s.", "HSE06+SOC single point with band energies, 2 runs (9 atoms, 4×4×4 k-mesh, light settings): 40 s (bands at 12 k-points) and 68 s (bands at 18 k-points) on 16 vCPUs (AMD EPYC).", "BoltzTraP2, band interpolation and Boltzmann transport (9 atoms, 6 bands, 275 irreducible k-points): 8 s on 4 vCPUs (Intel Xeon).", "BoltzTraP2, band interpolation and search for valleys (9 atoms, 6 bands, 275 irreducible k-points): 5 s on 4 vCPUs (Intel Xeon).", "Together these used 43 vCPU-minutes."]}}